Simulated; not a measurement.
{"formula": "Ca2B2O5", "space_group": "P2_12_12_1", "property": "Bader charges", "method": {"name": "r²SCAN, with Bader's analysis of the density", "program": "our DFT code", "known_error": "In our tests on over 100 crystals, our DFT code's and VASP's mean charges of an element differed by 0.01 e in the median, and by about 0.3 e at most, in perchlorates, where our DFT code's match a calculation with all the electrons."}, "notes": ["Sites are numbered by element in the order of the structure's list, and are given only where an element's atoms differ by 0.05 e or more.", "A Bader charge is not an oxidation state: in a salt it's usually smaller, and in an alloy it also counts how the atoms share the space.", "Our own script averages the atoms' charges, and gives any maximum of the density on a bond between two like atoms of a non-metal or metalloid to those atoms.", "The remaining notes are on the crystal's structure and ground state.", "The gap in r²SCAN is typically 20 to 30% too narrow, by our tests."], "values": {"mean_charges_e": {"Ca": 1.63, "B": 2.41, "O": -1.62}, "charges_of_unlike_sites_e": {"O1": -1.66, "O2": -1.61, "O3": -1.6, "O4": -1.6, "O5": -1.61}, "mean_basin_volumes_Å3": {"Ca": 12.0, "B": 1.6, "O": 16.2}}, "structure": {"cell": {"a": 3.545, "b": 6.342, "c": 19.217}, "sites": [["Ca", "4a", 0.2045, 0.1988, 0.2893], ["Ca", "4a", 0.2027, 0.058, 0.5619], ["B", "4a", 0.1439, 0.4984, 0.5825], ["B", "4a", 0.1845, 0.2841, 0.8437], ["O", "4a", 0.0019, 0.2019, 0.9039], ["O", "4a", 0.1879, 0.5154, 0.3523], ["O", "4a", 0.2007, 0.4422, 0.5153], ["O", "4a", 0.2072, 0.3596, 0.635], ["O", "4a", 0.2094, 0.1745, 0.7832]], "relaxed_in": "r²SCAN", "starting_structure": "a measured one from the Crystallography Open Database"}, "ground_state": {"method": "r²SCAN", "program": "our DFT code", "energy_above_hull_meV_per_atom": 0, "magnetic_order": "none"}, "run_times": {"this_property": ["Our DFT code, r²SCAN single point with Bader charges (36 atoms, 90 k-points): 33 s on 16 vCPUs (Intel Xeon)."]}}